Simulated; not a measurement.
{"formula": "CsAuBr3", "space_group": "I4/mmm", "property": "relaxed structure and ground state", "method": {"name": "B3LYP", "program": "dft", "in_general": "The crystal is relaxed with density functional theory in a plane-wave PAW code, using B3LYP, a hybrid functional that was fitted to molecules, with a fifth of exact exchange, with spin. DFT starts from a learned potential's guess (PET-MAD or PET-OMat) where that lies near the starting structure, and from the starting structure too where the guess goes far. A few collinear magnetic orders are tried wherever a moment survives, and the relaxation keeps the starting symmetry unless such an order lowers it. All this is at 0 K, for perfectly ordered crystals, without zero-point energy, spin–orbit coupling, a Hubbard U or long-range dispersion forces. Here r²SCAN relaxes each crystal first and searches its magnetic orders. B3LYP then relaxes it again on a coarser k-mesh, and its energy is corrected to the usual mesh by the change that r²SCAN shows between the two. In HSE06, where we tested it, that leaves an error of about 2 meV per atom in an insulator, and up to 20 in a metal. Where both functionals give a crystal no moments and a gap of over 0.15 eV, and r²SCAN shows that the coarser mesh displaces its structure, that is corrected in the same way."}, "structure": {"cell": {"a": 8.191, "c": 12.106}, "sites": [["Cs", "4d", 0, 0.5, 0.25], ["Au", "2a", 0, 0, 0], ["Au", "2b", 0, 0, 0.5], ["Br", "4e", 0, 0, 0.2026], ["Br", "8h", 0.2848, 0.2848, 0]], "relaxed_in": "B3LYP", "starting_structure": "a calculated one from the Materials Project", "before_relaxation": {"space_group": "I4/mmm", "cell": {"a": 7.81, "c": 11.461}, "sites": [["Cs", "4d", 0, 0.5, 0.25], ["Au", "2a", 0, 0, 0], ["Au", "2b", 0, 0, 0.5], ["Br", "4e", 0, 0, 0.2131], ["Br", "8h", 0.2746, 0.2746, 0]]}}, "values": {"volume_Å3_per_atom": 40.61, "density_g_per_cm3": 4.66, "formation_energy_eV_per_atom": -1.036, "band_gap_eV": 2.03, "least_direct_gap_eV": 2.03, "magnetic_order": "none"}, "notes_on_the_results": {"notes": ["Relaxed CsAuBr₃: space group I4/mmm, 10 atoms in the primitive cell, 40.61 Å³ per atom, 4.66 g/cm³", "Neighbours: Cs has 12 Br (4 at 4.14 and 8 at 4.21 Å) [distorted CsBr₁₂ cuboctahedron]. Au1 has 6 Br (2 at 2.45 and 4 at 3.30 Å, the nearest two 180° apart). Au2 has 4 Br at 2.49 Å [AuBr₄ square]. Br1 has 1 Au at 2.45 Å and 4 Cs at 4.14 Å. Br2 has 2 Au at 2.49 and 3.30 Å (180° apart) and 4 Cs at 4.21 Å.", "Formation energy: −1.036 eV per atom, from bcc Cs (space group Im-3m), fcc Au (space group Fm-3m) and solid Br₂ (space group Cmce).", "Magnetism: no moments.", "r²SCAN had relaxed the crystal to 34.99 Å³ per atom.", "Band gap (B3LYP): 2.03 eV, direct, at a point near k = (0.47, 0, 0). On this structure r²SCAN's gap is 1.18 eV, and direct. Here k is in the reciprocal axes of the conventional cell."]}, "run_times": {"this_calculation": ["r²SCAN single point, 4 runs (10 atoms): from 5 s (3×3×3 k-mesh) to 10 s (128 k-points) on 4 vCPUs (AMD EPYC), summing to 31 s.", "r²SCAN relaxation (10 atoms, 3×3×3 k-mesh, 4 steps): 10 s on 4 vCPUs (AMD EPYC).", "B3LYP relaxation (10 atoms, 3×3×3 k-mesh, 6 steps): 37 s on 16 vCPUs (AMD EPYC).", "r²SCAN single point with band energies, 3 runs (10 atoms, 3×3×3 k-mesh): from 7 s (bands at 11 k-points) to 13 s (bands at 38 k-points) on 4 vCPUs (AMD EPYC), summing to 29 s.", "B3LYP single point with band energies (10 atoms, 75 k-points, bands at 4 k-points): 38 s on 16 vCPUs (AMD EPYC).", "Together these used 25 vCPU-minutes."]}}